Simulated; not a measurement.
{"formula": "CaCrCuAs2", "space_group": "I-4m2", "property": "band gap", "method": {"name": "HSE06, without phonons or spin–orbit coupling", "program": "dft", "known_error": "In our tests HSE06 closed several narrow gaps, of up to 0.3 eV, and an optical one of 0.75 eV. A zero can also be false where the real crystal has a lower symmetry."}, "notes": ["The run keeps the crystal's symmetry, so it could miss a gap that needs orbitals or charges to order.", "The remaining notes are on the crystal's structure and ground state.", "r²SCAN puts the magnetic metals Cr, Fe and Co too low in energy beside many of their compounds, so one that has been made can seem unstable, most of all where that element is among its competing phases.", "r²SCAN can give a metal moments that are too large, or that the real one lacks, and can choose the wrong order."], "caution": "The crystal's structure or ground state is in some doubt; see the notes after the results.", "structure": {"cell": {"a": 3.986, "c": 12.037}, "sites": [["Ca", "2a", 0, 0, 0], ["Cr", "2c", 0, 0.5, 0.25], ["Cu", "2d", 0, 0.5, 0.75], ["As", "4e", 0, 0, 0.3694]], "relaxed_in": "r²SCAN", "starting_structure": "a guess, made by putting other elements into a known structure and scaling its cell"}, "values": {"band_gap_eV": 0.0}, "ground_state": {"method": "r²SCAN", "program": "dft", "energy_above_hull_meV_per_atom": 124, "band_gap_eV": 0.0, "magnetic_order": "ferromagnetic", "kind_of_order_is_decided_in_this_method": false}, "notes_on_the_results": {"notes": ["It isn't counted as a half-metal in HSE06: the minority spin has a gap of 0.85 eV, but the Fermi level lies at or beyond its lower edge.", "The remaining notes are on the crystal's structure and ground state.", "The magnetic order is undecided, since the lowest states are too close to rank with confidence."]}, "run_times": {"this_property": ["HSE06 single point with band energies (5 atoms, 147 k-points, bands at 10 k-points, spin-polarised): 29 s on 16 vCPUs (AMD EPYC).", "HSE06 single point (5 atoms, 147 k-points, spin-polarised): 20 s on 16 vCPUs (AMD EPYC).", "Together these used 13 vCPU-minutes."]}}